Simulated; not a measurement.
{"formula": "BaTe2", "space_group": "I4/mcm", "property": "point defect", "of": {"defect": "As on Te's site"}, "method": {"name": "r²SCAN+rVV10 supercell at one k-point, searched from several starting structures in PBEsol, corrected for its size, and set against HSE06's band edges", "program": "VASP 6.6.1, with our DFT code for the band edges and the permittivity, and pydefect 0.10.1 for the correction", "known_error": "Twenty-four acceptors' levels were 0.26 eV from measured ones on average, and mostly too deep; formation energies were 0.5 eV off for Schottky and Frenkel pairs, nearly all in halides, and a like calculation of neutral oxygen vacancies was 0.8 eV off."}, "notes": ["Charges from +1 to −1 were calculated, in a supercell of 48 atoms whose images lie 13.5 Å apart. There, at one mean-value k-point, away from Γ, VASP relaxed ten defect structures with PBEsol, and then, with r²SCAN+rVV10, the best at each charge that the defect held. A relaxation stops, often at its first step in the second functional, once it is predicted to gain under 4 meV more in the first or 8 meV in the second, and that gain is counted. One that runs out of steps may have up to 50 meV left. The size correction (after Kumagai and Oba) uses a static permittivity of 9.6 to 11.8 by axis.", "Only the nearest neighbours are listed, so longer bonds may be left out.", "The remaining notes are on the crystal's structure and ground state.", "Without spin–orbit coupling, a narrow gap in r²SCAN+rVV10 of a compound of Sb, Te, Hg or Tl can be too wide as well as too narrow."], "caution": "Some of these results are doubtful; see the notes after them.", "values": {"host_band_gap_eV": 1.12, "stable_charges": [0, -1], "transition_levels": [{"charges": "0/-1", "above_valence_band_eV": 0.31, "below_conduction_band_eV": 0.81}], "formation_energy_with_fermi_level_at_valence_band_top_eV": {"+1": 1.6, "0": 1.33, "-1": 1.64}, "formation_energy_with_fermi_level_in_mid_gap_eV": 1.08, "growth_for_these_energies": {"favours_the_defect": "most", "chemical_potentials_from_elements_at_0_K_eV": {"As": 0.0, "Te": -0.07}, "in_equilibrium_with": ["elemental As", "solid BaTe from the Materials Project"]}, "unpaired_electrons": {"0": 1, "-1": 0}, "capture_of_a_carrier": {"charge_before": 0, "captures": "electron", "zero_phonon_line_eV": 0.81, "relaxation_energy_eV": 0.23, "mean_phonon_energy_meV": 13, "huang_rhys_factor": null, "classical_barrier_to_nonradiative_capture_eV": 0.36, "emission_peak_if_radiative_eV": 0.58, "emission_width_at_300_K_eV": 0.26}}, "structure": {"cell": {"a": 7.204, "c": 8.925}, "sites": [["Ba", "4a", 0, 0, 0.25], ["Te", "8h", 0.1368, 0.6368, 0]], "relaxed_in": "r²SCAN+rVV10", "starting_structure": "a calculated one from the Materials Project"}, "ground_state": {"method": "r²SCAN+rVV10", "program": "our DFT code", "energy_above_hull_meV_per_atom": 0, "magnetic_order": "none"}, "notes_on_the_results": {"notes": ["Aligned by the mean electrostatic potential, HSE06's valence-band top lies 0.22 eV below r²SCAN+rVV10's, and its conduction-band bottom 0.23 eV above r²SCAN+rVV10's, whose gap is 0.67 eV with the supercell's settings. These values leave out spin–orbit coupling, which narrows the ground state's gap by 0.05 eV. Unless it is said below, a deep level stays put while those edges move, so its depth changes by that edge's shift.", "No positive state was found to be stable in the gap (though the crossing (+1/0) lies only 0.26 eV inside the valence band).", "At a charge of −1, it has 2 Te at 2.65 to 3.07 Å, where Te had 1 Te at 2.79 Å, and lies 0.3 Å off the site. At a charge of 0, with one unpaired electron and 44% of the atoms' spin on one As, it has 1 Te at 2.64 Å, where Te had 1 Te at 2.79 Å.", "At a charge of 0 the defect can capture an electron from the conduction-band bottom, which frees 0.81 eV. The atoms then move, by 10.2 amu^½ Å in mass-weighted distance, and give 0.23 eV to phonons, so the emission peaks at 0.58 eV. Of that relaxation, 0.09 eV is the correction for the cell's size, mostly for the ions' polarisation beyond it. The motion and its forces are only those within the cell. By the forces that set off that motion, the phonons' mean energy is 13 meV, and so the Huang–Rhys factor is 17. That makes the band 0.13 eV wide at half its height in the cold, and 0.26 eV at 300 K. The two states' parabolas cross 0.36 eV up, which is the classical barrier to capture without light. Any error in HSE06's gap passes into these energies. Stiff modes rule the phonons' mean energy, and far softer ones the atoms' motion, so that Huang–Rhys factor can't be trusted. In our tests in GaN, this method's emission peaks were 0.15 to 0.9 eV too low.", "The remaining notes are on the crystal's structure and ground state.", "Learned potentials relaxed some other structures of this formula and put them higher, and DFT didn't calculate them, so one may still be lower."]}, "run_times": {"this_property": ["Our DFT code, r²SCAN single point, 2 runs (6 atoms): 7 s (75 k-points) and 7 s (192 k-points) on 4 vCPUs (AMD EPYC).", "Our DFT code, r²SCAN single point with band energies, 3 runs (6 atoms, 5×5×5 k-mesh): from 7 s (bands at 11 k-points) to 12 s (bands at 59 k-points) on 4 vCPUs (AMD EPYC), summing to 27 s.", "Our DFT code, HSE06 single point with band energies (6 atoms, 75 k-points, bands at 5 k-points): 80 s on 16 vCPUs (AMD EPYC).", "Our DFT code, r²SCAN DFPT Γ-point phonons, permittivity and Born charges with their ground state (6 atoms, 75 k-points, 7×7×7 k-mesh for the density and further k-points of its own for the field's response): 44 s on 16 vCPUs (AMD EPYC).", "pydefect, finite-size charge corrections, 10 runs: 2 s each on 4 vCPUs (AMD EPYC), summing to 20 s.", "Its runs, timed or not, include those on the perfect crystal, and any on an element, but not those behind its hull of competing phases."]}}